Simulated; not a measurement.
{"formula": "Ti3VC2", "space_group": "Imma", "property": "surface energy and work function", "of": {"face": "(1 1 0)", "termination": "half a plane of C, with Ti at 0.95 Å beneath it as cut"}, "method": {"name": "r²SCAN on a slab", "program": "dft", "known_error": "In our r²SCAN tests on four faces of Fe and Ni, work functions were 0.25 to 1.0 eV too low, and Fe's mean surface energy matched measurement; other magnets' are untested."}, "notes": ["The slab was started in the crystal's magnetic order, and no other was tried at the face.", "The surface stress is rough: in our test on one face of a metal, it went from 0.8 to 1.9 N/m with the mesh and the thickness.", "The moments are sizes, for each element's outermost atoms, however deep those lie. Each is within a sphere whose radius is about 0.4 of its atom's shortest bond, so a change in that bond at the face changes the value by that alone.", "The cut leaves half of one plane on each side, and a face that ends in a whole plane can have very different values.", "The cut breaks 21.6 Ti–Ti (2.90 to 3.08 Å), 18.5 Ti–V (2.94 to 3.08 Å), 12.4 Ti–C (2.09 to 2.12 Å) and 3.1 V–C (2.04 Å) bonds per nm², for the two new faces together.", "The slab is bare and stoichiometric. A learned potential (PET-OMat) chose its cut and starting positions, from which r²SCAN relaxed it. A reconstruction may have been missed, and no other thickness was tried."], "caution": "Some of these results are doubtful; see the notes after them.", "structure": {"cell": {"a": 6.159, "b": 7.133, "c": 6.87}, "sites": [["Ti", "4e", 0, 0.25, 0.0434], ["Ti", "8g", 0.25, 0.5468, 0.25], ["V", "4e", 0, 0.25, 0.4451], ["C", "4c", 0.25, 0.25, 0.25], ["C", "4e", 0, 0.25, 0.7387]], "relaxed_in": "r²SCAN", "starting_structure": "a calculated one from the Alexandria database", "slab": {"atoms": 72, "thickness_A": 14.0, "surface_cell": {"a": 5.83, "b": 11.33, "gamma": 78.5}}}, "values": {"surface_energy_J_per_m2": 2.58, "work_function_eV": 3.91, "tensile_surface_stress_averaged_over_directions_N_per_m": 0.2, "outer_atoms_move_out_from_slab_middle_A": {"C": -0.85}, "moment_within_spheres_of_topmost_atoms_μB": {"V": {"least": 0.67, "greatest": 1.18}}, "their_moment_within_spheres_in_the_crystal_μB": {"V": 0.47}}, "ground_state": {"method": "r²SCAN", "program": "dft", "energy_above_hull_meV_per_atom": 66, "magnetic_order": "antiferromagnetic"}, "notes_on_the_results": {"notes": ["Relaxing forms new Ti–C bonds of 2.15 Å in place of severed ones.", "It moves C atoms by up to 1.0 Å, so the values are of a face that has rearranged, and may no longer end as it was cut.", "Another cut of this face gives 2.69 J/m², as the mean of its two sides.", "The remaining notes are on the crystal's structure and ground state.", "Only some starts reach its moments, and DFT often gives such a metal moments that the real one lacks, so this one's may not be real."]}, "run_times": {"this_property": ["The learned potential PET-OMat, first guess at the structure, which DFT may not use (12 atoms): 10 s on 4 vCPUs (AMD EPYC).", "The learned potential PET-OMat, screening and relaxations of candidate slabs, 4 runs (at most 96 atoms): from 62 s (1 face) to 4.9 min (13 faces) on 16 vCPUs, summing to 8.6 min.", "r²SCAN relaxation in a fixed cell, 4 runs (spin-polarised, cell with vacuum): from 2.9 min (36 atoms, 36 k-points, 5 steps) to 27 min (72 atoms, 28 k-points, 11 steps) on 16 vCPUs (AMD EPYC), summing to 37 min.", "r²SCAN single point, 8 runs (spin-polarised): from 73 s (12 atoms, 1,400 k-points) to 7.6 min (72 atoms, 50 k-points, cell with vacuum) on 16 vCPUs (AMD EPYC), summing to 24 min.", "Together these used 19 vCPU-hours.", "These runs were for 4 cuts of its faces together."]}}